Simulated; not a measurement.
{"formula": "Pd5AlI2", "space_group": "I4/mmm", "property": "Bader charges", "method": {"name": "r²SCAN+rVV10, with Bader's analysis of the density", "program": "our DFT code", "known_error": "In our tests on over 100 crystals, our DFT code's and VASP's mean charges of an element differed by 0.01 e in the median, and by about 0.3 e at most, in perchlorates, where our DFT code's match a calculation with all the electrons."}, "notes": ["Sites are numbered by element in the order of the structure's list, and are given only where an element's atoms differ by 0.05 e or more.", "A Bader charge is not an oxidation state: in a salt it's usually smaller, and in an alloy it also counts how the atoms share the space.", "Our own script averages the atoms' charges, and gives any maximum of the density on a bond between two like atoms of a non-metal or metalloid to those atoms.", "Electrons between the atoms, as in an electride, count as an atom's unless the density has a maximum there.", "The values leave out spin–orbit coupling."], "values": {"mean_charges_e": {"Pd": -0.33, "Al": 1.85, "I": -0.11}, "charges_of_unlike_sites_e": {"Pd1": -0.28, "Pd2": -0.34}, "mean_basin_volumes_Å3": {"Pd": 17.5, "Al": 6.7, "I": 34.0}}, "structure": {"cell": {"a": 4.039, "c": 19.863}, "sites": [["Pd", "2a", 0, 0, 0], ["Pd", "8g", 0, 0.5, 0.0876], ["Al", "2b", 0, 0, 0.5], ["I", "4e", 0, 0, 0.1817]], "relaxed_in": "r²SCAN+rVV10", "starting_structure": "a measured one from the Crystallography Open Database"}, "ground_state": {"method": "r²SCAN+rVV10", "program": "our DFT code", "energy_above_hull_meV_per_atom": 6, "magnetic_order": "none"}, "run_times": {"this_property": ["Our DFT code, r²SCAN+rVV10 single point with Bader charges (8 atoms, 576 k-points): 23 s on 4 vCPUs (AMD EPYC)."]}}